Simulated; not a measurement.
{"pair": "S–Tc", "atomic_numbers": [16, 43], "series": ["Short-range repulsion between S and another atom", "Short-range repulsion between Tc and another atom"], "about": "The energy of two neutral atoms as they're pushed together, over that of the separate atoms in the same method. It sets how an ion scatters and slows in plasma etching, sputtering and implantation. Each value is that of the lowest electronic state found with the nuclei at rest. A real collision can be too fast to stay in that state, and can eject electrons, and in a solid the neighbours change the last few eV.", "method": "All-electron calculations in PySCF, spin-unrestricted, with scalar relativity (spin-free X2C), Gaussian nuclei, density fitting and no spin–orbit coupling. The basis is Dyall's uncontracted all-electron triple-zeta one, to which we added even-tempered diffuse functions, and d and f functions in its gaps. It has no counterpoise correction. Of the functionals, r²SCAN is the main one, and only ωB97M-V has a term for dispersion.", "search": "At each distance r²SCAN searched the spins and the numbers of filled σ, π, δ and φ orbitals, in the like double-zeta basis, with real orbitals and the symmetry C2v. It moved one electron at a time, tried the neighbouring distances' configurations and orbitals, and tried opposite spins on the two atoms. The other methods ranked up to twelve of its configurations within 2 eV of its lowest, in that basis. Its own lowest few and each of theirs were then run in the triple-zeta basis, where each method gives its lowest. They all start from r²SCAN's orbitals, so they can miss a state that it puts higher or lacks, as where Hartree–Fock would part the two spins further, or slide into another of the same symmetry. No solution's stability was tested, so one may be a saddle point, and too high. For each free atom, up to eight within 2 eV were run in every method. A d-block atom was also run from every high-spin filling of its s and d orbitals, and of their hybrids. Under about 100 eV, Hartree–Fock then made a like search of its own for the pair, and gives the lower of its two results. MP2 and CCSD(T) weren't run on that search's states. Since r²SCAN doesn't keep Tc's d⁵s², every method, with MP2 and CCSD(T), was also run under about 15 eV from the free atoms' Hartree–Fock orbitals, with Tc in that state and any spins opposed, and gives its lowest result.", "correlated_methods": "CCSD(T) is unrestricted MP2 in the triple-zeta basis, plus the difference between CCSD(T) and MP2 in the double-zeta one, without its highest empty orbitals. For the pair it's the lowest over the configurations that are lowest in r²SCAN, ωB97M-V or MP2. A run with an amplitude over 0.6 has broken down, and isn't counted, for the pair or for an atom. CCSD(T) also needs the same Hartree–Fock determinant in both bases. So under 100 eV it isn't given where a jump in the difference between their MP2 correlation energies suggests otherwise, as at about 0.2% of points. MP2 and CCSD(T) correlate the outer 21 of the 59 electrons, and are given only at distances where a gap still lies between those and the rest. In MP2 tests of four heavy pairs that freeze shallow shells, that raised the repulsion by up to 4% at 20 to 110 eV, and by up to 16% at a few eV.", "formulas": "ZBL, Kr–C and Molière aren't calculations of this pair. They're the general screened Coulomb formulas that simulators of sputtering and implantation use, with the last two on Firsov's screening length, as in SDTrimSP's manual (Mutzke et al., report IPP 2019-02).", "numerical_checks": "A sample of 89 pairs was searched again, about twice as widely. Atoms with open d shells are the hardest to search, and there is one such atom in 39 of those pairs, and two in 14. Of the sample's 1845 distances, the second search was over 0.05 eV lower at 5 (at worst by 0.08 eV, for Mg–La at 2.2 Å, or 4% of its energy of 2.11 eV), and the first at 4 (at worst by 0.12 eV, for Br–Zr at 2 Å, or 7.1% of its energy of -1.67 eV). At 24 test geometries of 12 pairs, a much finer grid, exact integrals on the same density, and dropping fewer nearly dependent functions each moved r²SCAN's repulsion by at most 0.004 eV, and at most 0.7%.", "lab_check": "This sort of pair hasn't been checked against measurements, which we have only for pairs of noble gases. Pairs of noble gases missed our check against 26 curves of 14 pairs, which were fitted to the scattering of fast beams between 1954 and 1974, and mostly come from one review (Leonas, Sov. Phys. Usp. 15, 266 (1973)). At the middles of those curves, from 0.4 to 78 eV, r²SCAN's closest approach is off by a mean 5.4% (the mark was 5%, the signed mean is +3.7% and the worst 13%), CCSD(T)'s by 5.4% and the ZBL formula's by 9.7%. In its changes between pairs, of a mean 0.61 Å, r²SCAN is off by 21% (the mark was a third), with the right sign in 219 of the 222 over 0.1 Å.", "doubts": ["Some of these results are doubtful; see the notes after them."], "free_atoms_in_r²SCAN": {"S": {"spin": 2, "highest_filled_level_eV": -6.39}, "Tc": {"spin": 5, "highest_filled_level_eV": -3.62}}, "energies_eV": [{"distance_Å": 0.25, "r²SCAN": 7501.0, "LDA": 7483.6, "PBE0": 7497.4, "ωB97M-V": 7501.3, "Hartree–Fock": 7510.3, "ZBL": 7510.7, "Kr–C": 7461.6, "Molière": 7419.3}, {"distance_Å": 0.3, "r²SCAN": 4935.5, "LDA": 4919.9, "PBE0": 4932.6, "ωB97M-V": 4935.8, "Hartree–Fock": 4944.6, "MP2": 4940.5, "CCSD(T)": 4941.1, "ZBL": 4897.1, "Kr–C": 4906.0, "Molière": 5035.4}, {"distance_Å": 0.35, "r²SCAN": 3438.7, "LDA": 3424.5, "PBE0": 3436.6, "ωB97M-V": 3439.6, "Hartree–Fock": 3450.2, "MP2": 3445.0, "CCSD(T)": 3446.3, "ZBL": 3330.8, "Kr–C": 3357.9, "Molière": 3577.4}, {"distance_Å": 0.4, "r²SCAN": 2431.9, "LDA": 2420.8, "PBE0": 2430.3, "ωB97M-V": 2432.5, "Hartree–Fock": 2439.8, "MP2": 2436.3, "CCSD(T)": 2437.2, "ZBL": 2341.5, "Kr–C": 2369.6, "Molière": 2625.4}, {"distance_Å": 0.45, "r²SCAN": 1731.5, "LDA": 1722.6, "PBE0": 1730.2, "ωB97M-V": 1731.9, "Hartree–Fock": 1737.1, "MP2": 1733.8, "CCSD(T)": 1734.7, "ZBL": 1690.5, "Kr–C": 1713.5, "Molière": 1972.7}, {"distance_Å": 0.5, "r²SCAN": 1265.8, "LDA": 1258.5, "PBE0": 1265.0, "ωB97M-V": 1266.4, "Hartree–Fock": 1271.1, "MP2": 1267.5, "CCSD(T)": 1268.5, "ZBL": 1247.4, "Kr–C": 1264.3, "Molière": 1508.4}, {"distance_Å": 0.6, "r²SCAN": 727.8, "LDA": 722.0, "PBE0": 727.4, "ωB97M-V": 728.4, "Hartree–Fock": 733.5, "MP2": 729.3, "CCSD(T)": 730.3, "ZBL": 715.1, "Kr–C": 722.9, "Molière": 915.2}, {"distance_Å": 0.7, "r²SCAN": 444.7, "LDA": 439.4, "PBE0": 444.3, "ωB97M-V": 444.9, "Hartree–Fock": 450.3, "MP2": 446.0, "CCSD(T)": 447.0, "ZBL": 431.9, "Kr–C": 435.0, "Molière": 574.3}, {"distance_Å": 0.8, "r²SCAN": 277.6, "LDA": 273.2, "PBE0": 277.3, "ωB97M-V": 277.9, "Hartree–Fock": 283.2, "MP2": 278.9, "CCSD(T)": 279.8, "ZBL": 271.1, "Kr–C": 272.1, "Molière": 368.7}, {"distance_Å": 0.9, "r²SCAN": 171.9, "LDA": 167.7, "PBE0": 171.6, "ωB97M-V": 172.1, "Hartree–Fock": 177.6, "MP2": 172.5, "CCSD(T)": 173.8, "ZBL": 175.3, "Kr–C": 175.4, "Molière": 240.7}, {"distance_Å": 1.0, "r²SCAN": 105.0, "LDA": 101.2, "PBE0": 104.8, "ωB97M-V": 105.2, "Hartree–Fock": 111.8, "MP2": 104.9, "CCSD(T)": 106.4, "ZBL": 116.2, "Kr–C": 115.6, "Molière": 159.1}, {"distance_Å": 1.1, "r²SCAN": 64.7, "LDA": 61.34, "PBE0": 64.52, "ωB97M-V": 64.67, "Hartree–Fock": 71.03, "MP2": 64.13, "CCSD(T)": 65.75, "ZBL": 78.57, "Kr–C": 77.56, "Molière": 106.3}, {"distance_Å": 1.2, "r²SCAN": 39.72, "LDA": 36.61, "PBE0": 39.57, "ωB97M-V": 39.75, "Hartree–Fock": 45.48, "MP2": 39.04, "CCSD(T)": 40.54, "ZBL": 54.11, "Kr–C": 52.76, "Molière": 71.59}, {"distance_Å": 1.3, "r²SCAN": 23.82, "LDA": 20.97, "PBE0": 23.7, "ωB97M-V": 23.78, "Hartree–Fock": 28.93, "MP2": 23.1, "CCSD(T)": 24.41, "ZBL": 37.88, "Kr–C": 36.28, "Molière": 48.55}, {"distance_Å": 1.4, "r²SCAN": 13.18, "LDA": 10.6, "PBE0": 13.12, "ωB97M-V": 13.23, "Hartree–Fock": 18.14, "MP2": 12.53, "CCSD(T)": 13.59, "ZBL": 26.91, "Kr–C": 25.16, "Molière": 33.13}, {"distance_Å": 1.5, "r²SCAN": 6.397, "LDA": 3.965, "PBE0": 6.384, "ωB97M-V": 6.457, "Hartree–Fock": 11.01, "MP2": 5.731, "CCSD(T)": 6.809, "ZBL": 19.38, "Kr–C": 17.57, "Molière": 22.72}, {"distance_Å": 1.6, "r²SCAN": 2.112, "LDA": -0.18, "PBE0": 2.154, "ωB97M-V": 2.199, "Hartree–Fock": 6.226, "MP2": 1.507, "CCSD(T)": 2.486, "ZBL": 14.13, "Kr–C": 12.34, "Molière": 15.65}, {"distance_Å": 1.8, "r²SCAN": -2.888, "LDA": -4.218, "PBE0": -2.682, "ωB97M-V": -2.258, "Hartree–Fock": 0.906, "MP2": -2.586, "CCSD(T)": -1.978, "ZBL": 7.774, "Kr–C": 6.177, "Molière": 7.511}, {"distance_Å": 2.0, "r²SCAN": -4.568, "LDA": -5.711, "PBE0": -4.325, "ωB97M-V": -3.89, "Hartree–Fock": -1.141, "MP2": -3.931, "CCSD(T)": -3.651, "ZBL": 4.446, "Kr–C": 3.135, "Molière": 3.65}], "closest_approach": {"about": "The turning point of a head-on collision with that energy in the centre-of-mass frame, by interpolating each method's energies.", "values": [{"energy_eV": 1, "distance_Å": {"r²SCAN": 1.633, "LDA": 1.566, "PBE0": 1.635, "ωB97M-V": 1.639, "Hartree–Fock": 1.794, "MP2": 1.617, "CCSD(T)": 1.649, "ZBL": 2.593, "Kr–C": 2.344, "Molière": 2.366}, "formulas'_errors_in_%_of_r²SCAN's_distance": {"ZBL": 58.8, "Kr–C": 43.6, "Molière": 44.9}, "of_the_methods_but_Hartree–Fock": {"spread_in_%_of_r²SCAN's_distance": 5.1, "against_ZBL": "all stop the atoms closer together"}}, {"energy_eV": 3, "distance_Å": {"r²SCAN": 1.576, "LDA": 1.519, "PBE0": 1.576, "ωB97M-V": 1.577, "Hartree–Fock": 1.699, "MP2": 1.558, "CCSD(T)": 1.585, "ZBL": 2.148, "Kr–C": 2.013, "Molière": 2.055}, "formulas'_errors_in_%_of_r²SCAN's_distance": {"ZBL": 36.3, "Kr–C": 27.8, "Molière": 30.4}, "of_the_methods_but_Hartree–Fock": {"spread_in_%_of_r²SCAN's_distance": 4.2, "against_ZBL": "all stop the atoms closer together"}}, {"energy_eV": 10, "distance_Å": {"r²SCAN": 1.441, "LDA": 1.407, "PBE0": 1.441, "ωB97M-V": 1.442, "Hartree–Fock": 1.518, "MP2": 1.432, "CCSD(T)": 1.447, "ZBL": 1.714, "Kr–C": 1.66, "Molière": 1.722}, "formulas'_errors_in_%_of_r²SCAN's_distance": {"ZBL": 18.9, "Kr–C": 15.2, "Molière": 19.4}, "of_the_methods_but_Hartree–Fock": {"spread_in_%_of_r²SCAN's_distance": 2.8, "against_ZBL": "all stop the atoms closer together"}}, {"energy_eV": 30, "distance_Å": {"r²SCAN": 1.256, "LDA": 1.237, "PBE0": 1.255, "ωB97M-V": 1.256, "Hartree–Fock": 1.292, "MP2": 1.251, "CCSD(T)": 1.261, "ZBL": 1.368, "Kr–C": 1.352, "Molière": 1.426}, "formulas'_errors_in_%_of_r²SCAN's_distance": {"ZBL": 8.9, "Kr–C": 7.6, "Molière": 13.5}, "of_the_methods_but_Hartree–Fock": {"spread_in_%_of_r²SCAN's_distance": 1.9, "against_ZBL": "all stop the atoms closer together"}}, {"energy_eV": 100, "distance_Å": {"r²SCAN": 1.01, "LDA": 1.002, "PBE0": 1.01, "ωB97M-V": 1.01, "Hartree–Fock": 1.024, "MP2": 1.01, "CCSD(T)": 1.013, "ZBL": 1.038, "Kr–C": 1.036, "Molière": 1.115}, "formulas'_errors_in_%_of_r²SCAN's_distance": {"ZBL": 2.7, "Kr–C": 2.6, "Molière": 10.4}, "of_the_methods_but_Hartree–Fock": {"spread_in_%_of_r²SCAN's_distance": 1.0, "against_ZBL": "all stop the atoms closer together"}}, {"energy_eV": 300, "distance_Å": {"r²SCAN": 0.784, "LDA": 0.78, "PBE0": 0.783, "ωB97M-V": 0.784, "Hartree–Fock": 0.788, "MP2": 0.784, "CCSD(T)": 0.785, "ZBL": 0.778, "Kr–C": 0.779, "Molière": 0.848}, "formulas'_errors_in_%_of_r²SCAN's_distance": {"ZBL": -0.8, "Kr–C": -0.6, "Molière": 8.2}, "of_the_methods_but_Hartree–Fock": {"spread_in_%_of_r²SCAN's_distance": 0.6, "against_ZBL": "all stop the atoms farther apart"}}, {"energy_eV": 1000, "distance_Å": {"r²SCAN": 0.541, "LDA": 0.54, "PBE0": 0.541, "ωB97M-V": 0.541, "Hartree–Fock": 0.542, "MP2": 0.541, "CCSD(T)": 0.541, "ZBL": 0.538, "Kr–C": 0.541, "Molière": 0.582}, "formulas'_errors_in_%_of_r²SCAN's_distance": {"ZBL": -0.4, "Kr–C": 0.0, "Molière": 7.6}, "of_the_methods_but_Hartree–Fock": {"spread_in_%_of_r²SCAN's_distance": 0.3, "against_ZBL": "all stop the atoms farther apart"}}, {"energy_eV": 3000, "distance_Å": {"r²SCAN": 0.3695, "LDA": 0.3689, "PBE0": 0.3694, "ωB97M-V": 0.3696, "Hartree–Fock": 0.37, "MP2": 0.3698, "CCSD(T)": 0.3698, "ZBL": 0.3644, "Kr–C": 0.3657, "Molière": 0.3779}, "formulas'_errors_in_%_of_r²SCAN's_distance": {"ZBL": -1.4, "Kr–C": -1.0, "Molière": 2.3}, "of_the_methods_but_Hartree–Fock": {"spread_in_%_of_r²SCAN's_distance": 0.3, "against_ZBL": "all stop the atoms farther apart"}}]}, "momentum_transfer_cross_section": {"about": "The classical scattering integral of 1 − cos θ over the impact area, at that energy in the centre-of-mass frame, by our own quadrature. A calculated curve counts only where it's positive, so the pair's attraction is left out. The nuclear stopping is the energy that the moving atom loses to one at rest, integrated over the impact area, and so is that area times half its loss in a head-on collision. It's for the elements' mean masses, and leaves out electronic stopping.", "values": [{"energy_eV": 100, "area_Å²": {"r²SCAN": 3.73, "LDA": 3.66, "PBE0": 3.72, "ωB97M-V": 3.72, "Hartree–Fock": 3.85, "MP2": 3.71, "CCSD(T)": 3.75, "ZBL": 4.01, "Kr–C": 3.99, "Molière": 4.56}, "formulas'_errors_in_%_of_r²SCAN's_area": {"ZBL": 7.7, "Kr–C": 7.1, "Molière": 22.4}, "nuclear_stopping": {"S on Tc": {"energy_in_the_laboratory_eV": 133, "eV_Å²": {"r²SCAN": 184.0, "ZBL": 198.0}}, "Tc on S": {"energy_in_the_laboratory_eV": 405, "eV_Å²": {"r²SCAN": 561.0, "ZBL": 604.0}}}}, {"energy_eV": 300, "area_Å²": {"r²SCAN": 2.33, "LDA": 2.31, "PBE0": 2.33, "ωB97M-V": 2.34, "Hartree–Fock": 2.36, "MP2": 2.34, "CCSD(T)": 2.34, "ZBL": 2.32, "Kr–C": 2.33, "Molière": 2.75}, "formulas'_errors_in_%_of_r²SCAN's_area": {"ZBL": -0.4, "Kr–C": -0.1, "Molière": 17.7}, "nuclear_stopping": {"S on Tc": {"energy_in_the_laboratory_eV": 398, "eV_Å²": {"r²SCAN": 345.0, "ZBL": 344.0}}, "Tc on S": {"energy_in_the_laboratory_eV": 1216, "eV_Å²": {"r²SCAN": 1050.0, "ZBL": 1050.0}}}}, {"energy_eV": 1000, "area_Å²": {"r²SCAN": 1.19, "LDA": 1.18, "PBE0": 1.19, "ωB97M-V": 1.19, "Hartree–Fock": 1.2, "MP2": 1.19, "CCSD(T)": 1.19, "ZBL": 1.17, "Kr–C": 1.17, "Molière": 1.38}, "formulas'_errors_in_%_of_r²SCAN's_area": {"ZBL": -2.1, "Kr–C": -1.5, "Molière": 16.2}, "nuclear_stopping": {"S on Tc": {"energy_in_the_laboratory_eV": 1327, "eV_Å²": {"r²SCAN": 587.0, "ZBL": 575.0}}, "Tc on S": {"energy_in_the_laboratory_eV": 4054, "eV_Å²": {"r²SCAN": 1790.0, "ZBL": 1760.0}}}}, {"energy_eV": 3000, "area_Å²": {"r²SCAN": 0.574, "LDA": 0.573, "PBE0": 0.574, "ωB97M-V": 0.575, "Hartree–Fock": 0.575, "MP2": 0.575, "CCSD(T)": 0.575, "ZBL": 0.561, "Kr–C": 0.566, "Molière": 0.633}, "formulas'_errors_in_%_of_r²SCAN's_area": {"ZBL": -2.3, "Kr–C": -1.4, "Molière": 10.1}, "nuclear_stopping": {"S on Tc": {"energy_in_the_laboratory_eV": 3982, "eV_Å²": {"r²SCAN": 850.0, "ZBL": 831.0}}, "Tc on S": {"energy_in_the_laboratory_eV": 12162, "eV_Å²": {"r²SCAN": 2600.0, "ZBL": 2540.0}}}}]}, "electronic_states": {"about": "In r²SCAN. The screening is the energy as a share of the bare nuclei's repulsion. The spin is the excess of electrons with one spin over those with the other, or 2S. Where S² is well over S(S + 1), the determinant mixes several spin states, and its spin needn't be the true ground state's. Other methods' spins are given where their lowest configuration's differs. A dipole is positive if the second atom's end is. The next configuration's energy is over the lowest's, and is given only where one that was run lies within 1 eV. It has to differ in its numbers of σ, π, δ or φ electrons, or of doubly filled orbitals.", "values": [{"distance_Å": 0.25, "screening": 0.189, "electrons": "24 σ, 27 π, 8 δ", "spin": 1, "S²": 0.87, "highest_filled_level_eV": -5.37, "dipole_D": -0.07, "next_configuration_eV": 0.7, "starts_tried": 14}, {"distance_Å": 0.3, "screening": 0.149, "electrons": "24 σ, 27 π, 8 δ", "spin": 1, "S²": 0.93, "highest_filled_level_eV": -5.38, "dipole_D": -0.91, "next_configuration_eV": 0.44, "starts_tried": 16}, {"distance_Å": 0.35, "screening": 0.121, "electrons": "25 σ, 26 π, 8 δ", "spin": 3, "S²": 3.76, "highest_filled_level_eV": -5.14, "dipole_D": -0.44, "next_configuration_eV": 0.98, "starts_tried": 12}, {"distance_Å": 0.4, "screening": 0.0982, "electrons": "25 σ, 26 π, 8 δ", "spin": 3, "S²": 3.75, "highest_filled_level_eV": -4.62, "dipole_D": -0.51, "spin_in_other_methods": {"LDA": 1, "ωB97M-V": 1, "CCSD(T)": 1}, "next_configuration_eV": 0.31, "starts_tried": 13}, {"distance_Å": 0.45, "screening": 0.0786, "electrons": "25 σ, 26 π, 8 δ", "spin": 3, "S²": 3.75, "highest_filled_level_eV": -4.6, "dipole_D": -0.62, "spin_in_other_methods": {"LDA": 1, "ωB97M-V": 1, "CCSD(T)": 1}, "next_configuration_eV": 0.37, "starts_tried": 12}, {"distance_Å": 0.5, "screening": 0.0639, "electrons": "25 σ, 26 π, 8 δ", "spin": 3, "S²": 3.75, "highest_filled_level_eV": -4.85, "dipole_D": -0.44, "next_configuration_eV": 0.89, "starts_tried": 12}, {"distance_Å": 0.6, "screening": 0.0441, "electrons": "25 σ, 26 π, 8 δ", "spin": 3, "S²": 3.75, "highest_filled_level_eV": -4.84, "dipole_D": 0.02, "next_configuration_eV": 0.53, "starts_tried": 11}, {"distance_Å": 0.7, "screening": 0.0314, "electrons": "24 σ, 27 π, 8 δ", "spin": 1, "S²": 0.75, "highest_filled_level_eV": -4.14, "dipole_D": 3.7, "spin_in_other_methods": {"Hartree–Fock": 3}, "next_configuration_eV": 0.03, "starts_tried": 10}, {"distance_Å": 0.8, "screening": 0.0224, "electrons": "25 σ, 26 π, 8 δ", "spin": 3, "S²": 3.76, "highest_filled_level_eV": -4.87, "dipole_D": 1.46, "next_configuration_eV": 0.89, "starts_tried": 12}, {"distance_Å": 0.9, "screening": 0.0156, "electrons": "25 σ, 26 π, 8 δ", "spin": 3, "S²": 3.76, "highest_filled_level_eV": -4.63, "dipole_D": 2.79, "spin_in_other_methods": {"LDA": 1, "MP2": 1}, "next_configuration_eV": 0.21, "starts_tried": 16}, {"distance_Å": 1.0, "screening": 0.0106, "electrons": "26 σ, 25 π, 8 δ", "spin": 1, "S²": 0.76, "highest_filled_level_eV": -3.58, "dipole_D": 1.81, "starts_tried": 16}, {"distance_Å": 1.1, "screening": 0.00718, "electrons": "26 σ, 25 π, 8 δ", "spin": 1, "S²": 0.77, "highest_filled_level_eV": -3.36, "dipole_D": 1.05, "next_configuration_eV": 0.17, "starts_tried": 20}, {"distance_Å": 1.2, "screening": 0.00481, "electrons": "27 σ, 24 π, 8 δ", "spin": 1, "S²": 0.76, "highest_filled_level_eV": -3.88, "dipole_D": -0.84, "spin_in_other_methods": {"Hartree–Fock": 3}, "next_configuration_eV": 0.51, "starts_tried": 29}, {"distance_Å": 1.3, "screening": 0.00313, "electrons": "28 σ, 24 π, 7 δ", "spin": 1, "S²": 0.75, "highest_filled_level_eV": -4.13, "dipole_D": -0.53, "spin_in_other_methods": {"Hartree–Fock": 5}, "next_configuration_eV": 0.05, "starts_tried": 38}, {"distance_Å": 1.4, "screening": 0.00186, "electrons": "28 σ, 24 π, 7 δ", "spin": 1, "S²": 0.75, "highest_filled_level_eV": -4.23, "dipole_D": 0.0, "spin_in_other_methods": {"Hartree–Fock": 5}, "next_configuration_eV": 0.3, "starts_tried": 34}, {"distance_Å": 1.5, "screening": 0.000969, "electrons": "28 σ, 24 π, 7 δ", "spin": 1, "S²": 0.76, "highest_filled_level_eV": -4.26, "dipole_D": 0.38, "spin_in_other_methods": {"Hartree–Fock": 5}, "next_configuration_eV": 0.21, "starts_tried": 34}, {"distance_Å": 1.6, "screening": 0.000341, "electrons": "27 σ, 26 π, 6 δ", "spin": 5, "S²": 8.76, "highest_filled_level_eV": -4.46, "dipole_D": 1.72, "spin_in_other_methods": {"LDA": 1, "PBE0": 1, "ωB97M-V": 1, "MP2": 1, "CCSD(T)": 1}, "next_configuration_eV": 0.01, "starts_tried": 35}, {"distance_Å": 1.8, "screening": -0.000525, "electrons": "27 σ, 26 π, 6 δ", "spin": 5, "S²": 8.76, "highest_filled_level_eV": -4.76, "dipole_D": 2.64, "next_configuration_eV": 0.49, "starts_tried": 29}, {"distance_Å": 2.0, "screening": -0.000922, "electrons": "27 σ, 26 π, 6 δ", "spin": 5, "S²": 8.77, "highest_filled_level_eV": -5.08, "dipole_D": 3.69, "next_configuration_eV": 0.86, "starts_tried": 28}]}, "convergence_with_the_basis": [{"distance_Å": 0.35, "r²SCAN_eV": {"double_zeta": 3463.0, "triple_zeta": 3438.7, "quadruple_zeta": 3435.7}, "triple_over_quadruple_in_%": 0.1}, {"distance_Å": 0.8, "r²SCAN_eV": {"double_zeta": 280.2, "triple_zeta": 277.6, "quadruple_zeta": 276.9}, "triple_over_quadruple_in_%": 0.2}, {"distance_Å": 1.3, "r²SCAN_eV": {"double_zeta": 24.47, "triple_zeta": 23.82, "quadruple_zeta": 23.72}, "triple_over_quadruple_in_%": 0.4}, {"distance_Å": 1.6, "r²SCAN_eV": {"double_zeta": 2.258, "triple_zeta": 2.112, "quadruple_zeta": 2.102}, "triple_over_quadruple_in_%": 0.5}], "against_VASP": {"about": "How close VASP's PAW files can come. These are other runs than those above: r²SCAN without spin and with Fermi smearing of 0.3 eV, for the pair and its atoms, so that both codes treat spin and occupations alike. The values are free energies. VASP had its PBE-made files, a cubic box of 11 Å and the stated cutoff. Its error is against PySCF with all electrons, and includes those of its frozen cores, its overlapping spheres, its cutoff and its box, and that of PySCF's basis. The box's reached 3.5% in tests with Cs, at 3 eV. VASP's error is given as a percentage only where the all-electron repulsion is over 3 eV. A null is a run that didn't converge or finish, as VASP's may not where its spheres overlap far.", "values": [{"distance_Å": 0.9, "all_electrons_eV": 168.8, "VASP_eV": {"S and Tc at 400 eV": 83.13, "S and Tc_pv at 400 eV": 127.5, "S_h and Tc_sv_GW at 900 eV": 146.4}, "error_in_%": {"S and Tc at 400 eV": -50.8, "S and Tc_pv at 400 eV": -24.5, "S_h and Tc_sv_GW at 900 eV": -13.3}}, {"distance_Å": 1.0, "all_electrons_eV": 101.8, "VASP_eV": {"S and Tc at 400 eV": 57.22, "S and Tc_pv at 400 eV": 83.21, "S_h and Tc_sv_GW at 900 eV": 92.43}, "error_in_%": {"S and Tc at 400 eV": -43.8, "S and Tc_pv at 400 eV": -18.2, "S_h and Tc_sv_GW at 900 eV": -9.2}}, {"distance_Å": 1.1, "all_electrons_eV": 61.33, "VASP_eV": {"S and Tc at 400 eV": 39.72, "S and Tc_pv at 400 eV": 54.06, "S_h and Tc_sv_GW at 900 eV": 57.73}, "error_in_%": {"S and Tc at 400 eV": -35.2, "S and Tc_pv at 400 eV": -11.8, "S_h and Tc_sv_GW at 900 eV": -5.9}}, {"distance_Å": 1.2, "all_electrons_eV": 36.49, "VASP_eV": {"S and Tc at 400 eV": 27.54, "S and Tc_pv at 400 eV": 34.57, "S_h and Tc_sv_GW at 900 eV": 35.23}, "error_in_%": {"S and Tc at 400 eV": -24.5, "S and Tc_pv at 400 eV": -5.3, "S_h and Tc_sv_GW at 900 eV": -3.5}}, {"distance_Å": 1.3, "all_electrons_eV": 20.41, "VASP_eV": {"S and Tc at 400 eV": 18.0, "S and Tc_pv at 400 eV": 20.77, "S_h and Tc_sv_GW at 900 eV": 19.99}, "error_in_%": {"S and Tc at 400 eV": -11.8, "S and Tc_pv at 400 eV": 1.8, "S_h and Tc_sv_GW at 900 eV": -2.1}}, {"distance_Å": 1.4, "all_electrons_eV": 9.982, "VASP_eV": {"S and Tc at 400 eV": 9.835, "S and Tc_pv at 400 eV": 10.56, "S_h and Tc_sv_GW at 900 eV": 9.806}, "error_in_%": {"S and Tc at 400 eV": -1.5, "S and Tc_pv at 400 eV": 5.8, "S_h and Tc_sv_GW at 900 eV": -1.8}}, {"distance_Å": 1.5, "all_electrons_eV": 3.261, "VASP_eV": {"S and Tc at 400 eV": 3.496, "S and Tc_pv at 400 eV": 3.503, "S_h and Tc_sv_GW at 900 eV": 3.16}, "error_in_%": {"S and Tc at 400 eV": 7.2, "S and Tc_pv at 400 eV": 7.4, "S_h and Tc_sv_GW at 900 eV": -3.1}}, {"distance_Å": 1.6, "all_electrons_eV": -1.011, "VASP_eV": {"S and Tc at 400 eV": -0.85, "S and Tc_pv at 400 eV": -1.009, "S_h and Tc_sv_GW at 900 eV": -1.076}}, {"distance_Å": 1.8, "all_electrons_eV": -5.163, "VASP_eV": {"S and Tc at 400 eV": -5.133, "S and Tc_pv at 400 eV": -5.256, "S_h and Tc_sv_GW at 900 eV": -5.187}}, {"distance_Å": 2.0, "all_electrons_eV": -6.226, "VASP_eV": {"S and Tc at 400 eV": -6.217, "S and Tc_pv at 400 eV": -6.278, "S_h and Tc_sv_GW at 900 eV": -6.23}}, {"distance_Å": 2.2, "all_electrons_eV": -5.956, "VASP_eV": {"S and Tc at 400 eV": -5.946, "S and Tc_pv at 400 eV": -5.976, "S_h and Tc_sv_GW at 900 eV": -5.949}}]}, "notes_on_the_results": {"doubts": ["r²SCAN's lowest free Tc atom has a hybrid of s and dz², where Hartree–Fock's and CCSD(T)'s is d⁵s². So their curves end in unlike atoms, and r²SCAN's last few eV are less sure, as are the formulas' errors against them."]}, "run_times": ["a free atom's levels in PySCF, in r²SCAN and then Hartree–Fock, to choose its frozen core, 2 runs (1 atoms): 3 to 6 s each on 16 vCPUs (AMD EPYC).", "all-electron runs of a free atom in PySCF: a search of its configurations in r²SCAN, and then LDA, PBE0, ωB97M-V, Hartree–Fock, MP2 and CCSD(T), 2 runs (1 atoms): 8 to 128 s each on 16 vCPUs (AMD EPYC, Intel Xeon).", "all-electron runs of the pair at each distance in PySCF: a search of its configurations in r²SCAN, and then LDA, PBE0, ωB97M-V, Hartree–Fock, MP2 and CCSD(T) (2 atoms): 3,333 s on 32 vCPUs (Intel Xeon).", "a search of the pair's configurations, in all-electron Hartree–Fock in PySCF (2 atoms): 644 s on 16 vCPUs (AMD EPYC).", "all-electron runs of a free atom in PySCF, from each high-spin filling of its s and d orbitals: r²SCAN, LDA, PBE0, ωB97M-V, Hartree–Fock, MP2 and CCSD(T) (1 atoms): 650 s on 16 vCPUs (Intel Xeon).", "all-electron runs of the pair in PySCF, in each method, from its free atoms' Hartree–Fock orbitals (2 atoms): 504 s on 16 vCPUs (AMD EPYC).", "all-electron r²SCAN single points without spin in PySCF, of the pair and its atoms (2 atoms): 132 s on 16 vCPUs (AMD EPYC)."]}